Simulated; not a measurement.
{"title": "Ga dissolved in Ni₃Si", "series": ["Ga in silicides, between the sites", "Ga in silicides, on a metal's site", "Ga in silicides, on a non-metal's site", "Guests in Ni₃Si, between the sites", "Guests in Ni₃Si, on the Ni site", "Guests in Ni₃Si, on the Si site"], "method": "Plane-wave PAW DFT in our DFT code, in a neutral periodic cell of the ideal crystal, of fixed size, at 0 K, with no zero-point energy or spin–orbit coupling. The learned potential PET-MAD-S 1.6 proposed starting structures, and gives none of the values. r²SCAN relaxed them with quicker settings: a 2×2×2 k-mesh, a smearing of 0.2 eV, coarser grids, larger cores for a host's late metals, and plane waves that fade out around 390 eV. r²SCAN's energies are single points at those structures, on a 7×7×7 mesh (interpolated from a coarser one) with that cutoff at 510 eV and a search for lower electronic and magnetic states, and are extrapolated from a smearing of 0.1 eV to none. PBEsol, RPBE and optB86b-vdW gave single points on the coarse mesh, with spin only where r²SCAN has moments and with those structures stretched to each one's own lattice, and take r²SCAN's correction for the mesh.", "definitions": "A solution energy is that of putting one guest atom in the crystal, and is positive where that costs energy. The guest comes from orthorhombic (α) Ga. A removed host atom goes to a reservoir at either of two limits. Each is where the host meets that pure element (face-centred cubic Ni; diamond-cubic Si) or, if that comes first, where the other element's vacancies cost nothing. Each method has its own limits, which are named as in r²SCAN. These are outer bounds, which ignore antisites, the host's other compounds and any that the guest would form. A relaxation volume is by how much the defect would swell a free crystal, from the cell's pressure. The strain energy is roughly what that swelling would take off the solution energy, and hasn't been taken off. A route's highest saddle includes the making of any vacancy, and so is its activation energy in equilibrium, along its easiest direction. Routes and sites that aren't listed aren't compared, and may be lower.", "known_errors": "These solution energies haven't been checked against measurements. Interstitials' barriers in compounds haven't been checked against measurements. In compounds, activation energies were on average 51% off the measured ones, and 9 of 10 were too high. That misses our mark for the values. In tests, a final mesh 1.6 times as dense moved 9 solution energies by 0.03 eV on average (0.9% of their size, and 0.06 eV at most). Cells of twice the size moved 15 solution energies by 0.05 eV on average (1.4% of their size, and 0.19 eV at most). VASP in our DFT code's place moved 9 solution energies by 0.01 eV on average (0.3% of their size, and 0.03 eV at most).", "doubts": ["Some of these results are doubtful; see the notes after them."], "host": {"name": "Ni₃Si", "structure": "Cu₃Au type", "space_group": "Pm-3m (221)", "r²SCAN lattice constants, Å": [3.464, 3.464, 3.464], "r²SCAN bulk modulus, GPa": 240, "supercell": "108 sites, at least 10.39 Å from their images", "formation energy, eV per atom": {"r²SCAN": -0.43, "PBEsol": -0.53, "RPBE": -0.43, "optB86b-vdW": -0.45}, "r²SCAN mean Bader charges, e": {"Ni": -0.16, "Si": 0.47}, "r²SCAN chemical potentials, in eV from the pure elements'": {"Ni-rich": {"Ni": 0.0, "Si": -1.74}, "Si-rich": {"Ni": -0.58, "Si": 0.0}}}, "sites": {"on the Ni site": {"solution energy, eV": {"against pure Ni": {"r²SCAN": 0.16, "PBEsol": 0.16, "RPBE": 0.23, "optB86b-vdW": 0.19}, "Ni-rich": {"r²SCAN": 0.16, "PBEsol": 0.16, "RPBE": 0.23, "optB86b-vdW": 0.19}, "Si-rich": {"r²SCAN": -0.42, "PBEsol": -0.55, "RPBE": -0.34, "optB86b-vdW": -0.41}}, "agreement": "r²SCAN, PBEsol, RPBE and optB86b-vdW put its value against pure Ni from 0.16 to 0.23 eV, a spread of 44% of r²SCAN's value.", "in r²SCAN": {"guest's nearest atoms' distances, Å": {"Ni": [2.42, 2.42, 2.42, 2.42, 2.42, 2.42, 2.42, 2.42], "Si": [2.61, 2.61, 2.61, 2.61]}, "guest's Bader charge, e": 0.4, "guest's Bader volume, Å³": 10.5, "guest's moment, μB": 0.0, "relaxation volume, Å³": 3.9, "those distances in the perfect crystal, Å": {"Si": [2.45, 2.45, 2.45, 2.45], "Ni": [2.45, 2.45, 2.45, 2.45, 2.45, 2.45, 2.45, 2.45]}, "guest's distance from the site, Å": 0.0, "largest move of a host atom, Å": 0.16, "strain energy of the fixed cell, eV": 0.01, "atoms around the guest (x y z from it, Å)": "Ni 0.00 1.74 -1.69; Ni 0.00 -1.74 1.69; Ni 0.00 -1.74 -1.69; Ni -1.74 0.00 1.69; Ni 0.00 1.74 1.69; Ni 1.74 0.00 1.69; Ni -1.74 0.00 -1.69; Ni 1.74 0.00 -1.69; Si -1.84 1.84 0.00; Si 1.84 -1.84 0.00; Si -1.84 -1.84 0.00; Si 1.84 1.84 0.00; Ni 0.00 0.00 3.43; Ni 0.00 0.00 -3.43; Ni -3.49 0.00 0.00; Ni 3.49 0.00 0.00; Ni 0.00 3.49 0.00; Ni 0.00 -3.49 0.00"}}, "on the Si site": {"solution energy, eV": {"against pure Si": {"r²SCAN": 0.6, "PBEsol": 0.77, "RPBE": 0.58, "optB86b-vdW": 0.58}, "Ni-rich": {"r²SCAN": -1.14, "PBEsol": -1.35, "RPBE": -1.13, "optB86b-vdW": -1.23}, "Si-rich": {"r²SCAN": 0.6, "PBEsol": 0.77, "RPBE": 0.58, "optB86b-vdW": 0.58}}, "agreement": "r²SCAN, PBEsol, RPBE and optB86b-vdW put its value against pure Si from 0.58 to 0.77 eV, a spread of 32% of r²SCAN's value.", "in r²SCAN": {"guest's nearest atoms' distances, Å": {"Ni": [2.48, 2.48, 2.48, 2.48, 2.48, 2.48, 2.48, 2.48, 2.48, 2.48, 2.48, 2.48]}, "guest's Bader charge, e": 0.47, "guest's Bader volume, Å³": 10.6, "guest's moment, μB": -0.02, "relaxation volume, Å³": 2.6, "those distances in the perfect crystal, Å": {"Ni": [2.45, 2.45, 2.45, 2.45, 2.45, 2.45, 2.45, 2.45, 2.45, 2.45, 2.45, 2.45]}, "guest's distance from the site, Å": 0.0, "largest move of a host atom, Å": 0.03, "strain energy of the fixed cell, eV": 0.0, "atoms around the guest (x y z from it, Å)": "Ni -1.76 -1.76 0.00; Ni 0.00 -1.76 1.76; Ni -1.76 0.00 1.76; Ni -1.76 0.00 -1.76; Ni 1.76 0.00 1.76; Ni 0.00 -1.76 -1.76; Ni 1.76 -1.76 0.00; Ni -1.76 1.76 0.00; Ni 0.00 1.76 1.76; Ni 1.76 0.00 -1.76; Ni 1.76 1.76 0.00; Ni 0.00 1.76 -1.76; Si -3.45 0.00 0.00; Si 0.00 -3.45 0.00; Si 0.00 0.00 3.45; Si 3.45 0.00 0.00; Si 0.00 0.00 -3.45; Si 0.00 3.45 0.00"}}, "added, as an interstitial": {"solution energy, eV": {"r²SCAN": 3.54, "PBEsol": 3.47, "RPBE": 3.02, "optB86b-vdW": 3.16}, "agreement": "r²SCAN, PBEsol, RPBE and optB86b-vdW put it from 3.02 to 3.54 eV, a spread of 15% of r²SCAN's value.", "in r²SCAN": {"form": "The guest is on a site of Si, 0.16 Å from its centre. Empty or shared site: Ni (4.4 Å from the guest). An atom of Si (2.5 Å from the guest) stands on a site of Ni. An atom of Ni (4.1 Å from the guest) lies off the sites, 2.05 Å from an atom of Ni. An atom of Ni (4.9 Å from the guest) lies off the sites, 2.05 Å from an atom of Ni.", "guest's nearest atoms' distances, Å": {"Ni": [2.37, 2.41, 2.42, 2.42, 2.43, 2.46, 2.5, 2.51, 2.54, 2.55, 2.56], "Si": [2.5]}, "guest's Bader charge, e": 0.47, "guest's Bader volume, Å³": 10.4, "guest's moment, μB": 0.0, "relaxation volume, Å³": 22.3, "atoms around the guest (x y z from it, Å)": "Ni 0.01 1.68 1.68; Ni 1.77 1.64 -0.11; Ni 1.77 -0.12 1.65; Ni -1.76 1.66 -0.09; Ni -1.76 -0.10 1.66; Ni 1.57 -1.89 -0.08; Si -0.15 -1.86 -1.66; Ni 0.00 1.68 -1.85; Ni -1.72 -0.11 -1.83; Ni -1.72 -1.87 -0.07; Ni 1.68 -0.18 -1.91; Ni -0.04 -1.87 1.75; Si 0.01 -0.07 3.33; Si 0.01 3.33 -0.09; Si -3.44 -0.11 -0.09; Si 3.45 -0.08 -0.07", "strain energy of the fixed cell, eV": 0.33}}}, "compared": {"Ni-rich": {"lowest of these sites": {"r²SCAN": "Si site", "PBEsol": "Si site", "RPBE": "Si site", "optB86b-vdW": "Si site"}, "each route's highest saddle over the guest on its lowest site, eV": {"as an interstitial": {"r²SCAN": 5.65, "PBEsol": 5.74, "RPBE": 5.02, "optB86b-vdW": 5.27}, "by Ni vacancies": {"r²SCAN": 3.75, "PBEsol": 4.07, "RPBE": 3.46, "optB86b-vdW": 3.73}}, "lowest of these routes": {"r²SCAN": "by Ni vacancies", "PBEsol": "by Ni vacancies", "RPBE": "by Ni vacancies", "optB86b-vdW": "by Ni vacancies"}}, "Si-rich": {"lowest of these sites": {"r²SCAN": "Ni site", "PBEsol": "Ni site", "RPBE": "Ni site", "optB86b-vdW": "Ni site"}, "each route's highest saddle over the guest on its lowest site, eV": {"as an interstitial": {"r²SCAN": 4.93, "PBEsol": 4.94, "RPBE": 4.24, "optB86b-vdW": 4.45}, "by Ni vacancies": {"r²SCAN": 1.88, "PBEsol": 1.87, "RPBE": 1.54, "optB86b-vdW": 1.71}}, "lowest of these routes": {"r²SCAN": "by Ni vacancies", "PBEsol": "by Ni vacancies", "RPBE": "by Ni vacancies", "optB86b-vdW": "by Ni vacancies"}}}, "notes_on_the_results": {"doubts": ["The route by Ni vacancies has doubts, which its own record lists."]}, "run_times": ["r²SCAN relaxation of the perfect supercell, in our DFT code (108 atoms): 38 s on 16 vCPUs (AMD EPYC).", "r²SCAN single points at the full cutoff, on the fine mesh with a search for lower electronic states, and on the coarse mesh, in our DFT code, 9 runs (108 to 109 atoms): 41 to 80 s each on one H100.", "single points in PBEsol, RPBE, optB86b-vdW, in our DFT code, 4 runs (108 to 109 atoms): 10 to 34 s each on one H100.", "relaxations of a reference crystal or molecule in each functional, in our DFT code, 8 runs (1 to 8 atoms): 6 to 79 s each on 8 vCPUs (AMD EPYC).", "a search for single sites' forms with the learned potential PET-MAD-S 1.6, which only proposes structures, 2 runs (108 atoms): 76 to 88 s each on 4 vCPUs (AMD EPYC).", "r²SCAN relaxations of one site, in our DFT code, 2 runs (108 atoms): 65 to 78 s each on 8 vCPUs (AMD EPYC 9755).", "a search for forms and paths with the learned potential PET-MAD-S 1.6, which only proposes structures (109 atoms): 1,581 s on 8 vCPUs (Intel Xeon).", "a stretch of the search for the lowest path, which is many r²SCAN relaxations and elastic bands, in our DFT code (109 atoms): 610 s on one H100."]}